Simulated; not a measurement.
{"formula": "Pd2Zn3Al", "space_group": "C2/c", "property": "electric field gradients and quadrupole couplings", "method": {"name": "r²SCAN", "program": "our DFT code", "known_error": "In our tests on 74 crystals, 83 quadrupole couplings of various elements lay typically 10% from the measured ones, and within 25% four times in five, though small ones can be far off."}, "notes": ["The gradients are for atoms at rest. Vzz is the tensor's principal value of largest size. A coupling is the size of eQVzz/h, for the isotope's tabulated quadrupole moment Q (Stone, IAEA, INDC(NDS)-0833, 2021). A site's number counts its element's sites in the structure's order.", "The gradient at Pd is what is left of large parts that cancel. In our repeats of gradients over 0.3 × 10²¹ V/m² that passed our other checks, our DFT code's and VASP's sizes differed by over a quarter at 3 of 36 sites of Pd and 12 of 55 of Pt."], "caution": "Some of these results are doubtful; see the notes after them.", "values": {"sites": {"Pd": {"Vzz_1e21_V_per_m2": -4.21, "asymmetry": 0.14, "isotope": "105Pd", "quadrupole_coupling_size_MHz": 67.2, "highest_NQR_line_MHz": 20.1}, "Zn1": {"Vzz_1e21_V_per_m2": -2.92, "asymmetry": 0.12, "isotope": "67Zn", "quadrupole_coupling_size_MHz": 8.62, "highest_NQR_line_MHz": 2.58}, "Zn2": {"Vzz_1e21_V_per_m2": 2.73, "asymmetry": 0.33, "isotope": "67Zn", "quadrupole_coupling_size_MHz": 8.06, "highest_NQR_line_MHz": 2.37}, "Al": {"Vzz_1e21_V_per_m2": -0.57, "asymmetry": 0.22, "Vzz_axis": "along b", "isotope": "27Al", "quadrupole_coupling_size_MHz": 2.04, "highest_NQR_line_MHz": 0.605}}}, "structure": {"cell": {"a": 5.27, "b": 8.086, "c": 8.278, "beta": 107.46}, "sites": [["Pd", "8f", 0.1738, 0.1248, 0.1004], ["Zn", "4e", 0, 0.3757, 0.25], ["Zn", "8f", 0.161, 0.3756, 0.5724], ["Al", "4e", 0, 0.8746, 0.25]], "relaxed_in": "r²SCAN", "starting_structure": "a calculated one from the Alexandria database"}, "ground_state": {"method": "r²SCAN", "program": "our DFT code", "energy_above_hull_meV_per_atom": 58, "magnetic_order": "none"}, "notes_on_the_results": {"notes": ["At Al, a coarser mesh of k-points changes the gradient by 7%.", "By Löwdin's projections, Al's p orbital along the axis of Vzz holds 0.97 electrons, and the two across it 0.97 each on average. These counts move charge from anions to cations, so they compare only between sites with like neighbours, and to about 0.03 electron. In our tests an imbalance of under 0.2 electron followed the gradient poorly.", "At Pd, Zn1 and Zn2, a coarser mesh of k-points may change the gradient by up to a quarter, or by 0.04 × 10²¹ V/m² where it is small."]}, "run_times": {"this_property": ["Our DFT code, r²SCAN single point with electric field gradients, 2 runs (12 atoms): 13 s (480 k-points) and 26 s (1,080 k-points) on 16 vCPUs (AMD EPYC).", "Our DFT code, r²SCAN single point (12 atoms, 480 k-points): 19 s on 16 vCPUs (AMD EPYC).", "Together these used 15 vCPU-minutes."]}}